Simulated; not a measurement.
{"formula": "ZrCo4Au", "space_group": "F-43m", "property": "electric field gradients and quadrupole couplings", "method": {"name": "r²SCAN", "program": "dft", "known_error": "In our tests on 74 crystals, none a known magnet or with a U, 83 quadrupole couplings lay typically 10% from the measured ones, but small ones can be far off, and in four salts with nearly degenerate d orbitals Fe's Mössbauer splittings were mostly 1.6 to 3 times too large."}, "notes": ["The gradients are for atoms at rest. Vzz is the tensor's principal value of largest size. A coupling is the size of eQVzz/h, for the isotope's tabulated quadrupole moment Q (Stone, IAEA, INDC(NDS)-0833, 2021).", "Spin–orbit coupling is left out, which can move the gradients at and beside Au. In our tests it moved some heavy elements' by next to nothing, and Bi's in Bi₂Se₃ by over half.", "The gradients are those of the magnetic state, whose order, uneven filling of the orbitals or slight distortion can give a site a gradient or an asymmetry that the structure's symmetry forbids. Where it makes a site's atoms differ, the largest is given. An NQR line leaves out the hyperfine field of that order, which would split it.", "The remaining notes are on the crystal's structure and ground state.", "r²SCAN puts the magnetic metals Cr, Fe and Co too low in energy beside many of their compounds, so one that has been made can seem unstable, most of all where that element is among its competing phases.", "r²SCAN can give a metal moments that are too large, or that the real one lacks, and can choose the wrong order."], "structure": {"cell": {"a": 6.857}, "sites": [["Zr", "4a", 0, 0, 0], ["Co", "16e", 0.6258, 0.6258, 0.6258], ["Au", "4c", 0.25, 0.25, 0.25]], "relaxed_in": "r²SCAN", "starting_structure": "a calculated one from the Alexandria database"}, "values": {"sites": {"Zr": {"Vzz_1e21_V_per_m2": 0.0}, "Co": {"Vzz_1e21_V_per_m2": -3.43, "asymmetry": 0.0, "Vzz_axis": "along ⟨111⟩", "isotope": "59Co", "quadrupole_coupling_size_MHz": 34.9, "highest_NQR_line_MHz": 7.47}, "Au": {"Vzz_1e21_V_per_m2": 0.0}}}, "ground_state": {"method": "r²SCAN", "program": "dft", "energy_above_hull_meV_per_atom": 46, "magnetic_order": "ferromagnetic"}, "notes_on_the_results": {"notes": ["Among the atoms of Co, Vzz lies along 4 different directions.", "By Löwdin's projections, Co's d orbitals hold 7.76 electrons, and dxy + dx²−y² − (dxz + dyz)/2 − dz² is +0.07, with z along the axis of Vzz. These counts move charge from anions to cations, so they compare only between sites with like neighbours, and to about 0.03 electron. A positive imbalance makes Vzz more positive, but uneven p orbitals, which aren't counted, often outweigh it."]}, "run_times": {"this_property": ["r²SCAN single point with electric field gradients (6 atoms, 17×17×17 k-mesh, spin-polarised): 39 s on 16 vCPUs (AMD EPYC).", "r²SCAN single point with electric field gradients (6 atoms, 13×13×13 k-mesh, spin-polarised): 87 s on 4 vCPUs (AMD EPYC).", "r²SCAN single point (6 atoms, 10×10×10 k-mesh, spin-polarised): 41 s on 4 vCPUs (AMD EPYC).", "Together these used 19 vCPU-minutes."]}}